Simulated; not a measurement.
{"formula": "Sr3Zn8Al3", "space_group": "Immm", "property": "electric field gradients and quadrupole couplings", "method": {"name": "r²SCAN", "program": "dft", "known_error": "In our tests on 74 crystals, 83 quadrupole couplings of various elements lay typically 10% from the measured ones, and within 25% four times in five, though small ones can be far off."}, "notes": ["The gradients are for atoms at rest. Vzz is the tensor's principal value of largest size. A coupling is the size of eQVzz/h, for the isotope's tabulated quadrupole moment Q (Stone, IAEA, INDC(NDS)-0833, 2021). A site's number counts its element's sites in the structure's order."], "caution": "Some of these results are doubtful; see the notes after them.", "structure": {"cell": {"a": 4.381, "b": 9.757, "c": 13.24}, "sites": [["Sr", "2a", 0, 0, 0], ["Sr", "4i", 0, 0, 0.298], ["Zn", "8l", 0, 0.2813, 0.1304], ["Zn", "8l", 0, 0.3541, 0.3353], ["Al", "2d", 0.5, 0, 0.5], ["Al", "4h", 0, 0.2028, 0.5]], "relaxed_in": "r²SCAN", "starting_structure": "a calculated one from the Alexandria database"}, "values": {"sites": {"Sr1": {"Vzz_1e21_V_per_m2": 3.72, "asymmetry": 0.78, "isotope": "87Sr", "quadrupole_coupling_size_MHz": 27.4, "highest_NQR_line_MHz": 4.34}, "Sr2": {"Vzz_1e21_V_per_m2": -3.0, "asymmetry": 0.2, "isotope": "87Sr", "quadrupole_coupling_size_MHz": 22.1, "highest_NQR_line_MHz": 3.68}, "Zn1": {"Vzz_1e21_V_per_m2": 2.39, "asymmetry": 0.55, "isotope": "67Zn", "quadrupole_coupling_size_MHz": 7.06, "highest_NQR_line_MHz": 2.01}, "Zn2": {"Vzz_1e21_V_per_m2": 2.59, "asymmetry": 0.86, "isotope": "67Zn", "quadrupole_coupling_size_MHz": 7.63, "highest_NQR_line_MHz": 2.07}, "Al1": {"Vzz_1e21_V_per_m2": -1.41, "asymmetry": 0.53, "Vzz_axis": "along c", "isotope": "27Al", "quadrupole_coupling_size_MHz": 4.99, "highest_NQR_line_MHz": 1.43}, "Al2": {"Vzz_1e21_V_per_m2": -0.97, "asymmetry": 0.3, "Vzz_axis": "along c", "isotope": "27Al", "quadrupole_coupling_size_MHz": 3.44, "highest_NQR_line_MHz": 1.01}}}, "ground_state": {"method": "r²SCAN", "program": "dft", "energy_above_hull_meV_per_atom": 58, "magnetic_order": "none"}, "notes_on_the_results": {"notes": ["By Löwdin's projections, Al1's p orbital along the axis of Vzz holds 1.04 electrons, and the two across it 0.79 each on average; Al2's p orbital along the axis of Vzz holds 1.07 electrons, and the two across it 0.93 each on average. These counts move charge from anions to cations, so they compare only between sites with like neighbours, and to about 0.03 electron. In our tests such counts followed large changes of a gradient, but not always those of about 10%.", "At Sr1, Sr2, Zn1 and Zn2, a coarser mesh of k-points may change the gradient by up to a quarter, or by 0.04 × 10²¹ V/m² where it is small.", "Where the asymmetry is near 1, Vzz's sign and axis say little."]}, "run_times": {"this_property": ["r²SCAN single point with electric field gradients, 2 runs (14 atoms): 9 s (324 k-points) and 17 s (675 k-points) on 16 vCPUs (AMD EPYC).", "r²SCAN single point (14 atoms, 324 k-points): 15 s on 16 vCPUs (AMD EPYC).", "Together these used 11 vCPU-minutes."]}}